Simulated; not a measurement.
{"formula": "Sr2MgCu", "space_group": "Amm2", "property": "Bader charges", "method": {"name": "r²SCAN, with Bader's analysis of the density", "program": "our DFT code", "known_error": "In our tests on over 100 crystals, our DFT code's and VASP's mean charges of an element differed by 0.01 e in the median, and by about 0.3 e at most, in perchlorates, where our DFT code's match a calculation with all the electrons."}, "notes": ["A Bader charge is not an oxidation state: in a salt it's usually smaller, and in an alloy it also counts how the atoms share the space.", "Our own script averages the atoms' charges, and gives any maximum of the density on a bond between two like atoms of a non-metal or metalloid to those atoms.", "Electrons between the atoms, as in an electride, count as an atom's unless the density has a maximum there."], "structure": {"cell": {"a": 4.603, "b": 4.802, "c": 12.263}, "sites": [["Sr", "2a", 0, 0, 0], ["Sr", "2b", 0.5, 0, 0.2889], ["Mg", "2a", 0, 0, 0.6973], ["Cu", "2b", 0.5, 0, 0.5849]], "relaxed_in": "r²SCAN", "starting_structure": "a calculated one from the Alexandria database"}, "values": {"mean_charges_e": {"Sr": 1.17, "Mg": -0.25, "Cu": -2.09}, "mean_basin_volumes_Å3": {"Sr": 26.5, "Mg": 34.5, "Cu": 48.0}}, "ground_state": {"method": "r²SCAN", "program": "our DFT code", "energy_above_hull_meV_per_atom": 111, "magnetic_order": "none"}, "run_times": {"this_property": ["Our DFT code, r²SCAN single point with Bader charges (4 atoms, 1,600 k-points): 28 s on 4 vCPUs (AMD EPYC)."]}}